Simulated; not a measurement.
{"formula": "Ba2LaNbO6", "space_group": "R-3", "property": "spin–orbit splittings at the band edges", "method": {"name": "r²SCAN with spin–orbit coupling", "program": "dft", "known_error": "In our tests on 11 semiconductors with no atom heavier than tellurium, r²SCAN's split-off energies were typically 5% under the measured ones (in Carrier and Wei, arXiv:cond-mat/0403409), while its gaps are usually too narrow, and its spin splittings have had only one test against measurement (Sakano et al., arXiv:1205.3005)."}, "notes": ["The bands, and so the gap, were made self-consistent with spin–orbit coupling, with no atom moved.", "The crystal has an inversion, which with time reversal keeps every level twofold, so no band's spins are split.", "Coordinates of k are in the reciprocal axes of the conventional cell.", "The remaining notes are on the crystal's structure and ground state.", "In a wide-gap oxide of Ti, V, Nb, Ta, Mo or W, the gap in r²SCAN is typically 0 to 15% below the measured edge of absorption, by our tests."], "structure": {"cell": {"a": 6.159, "c": 14.791}, "sites": [["Ba", "6c", 0, 0, 0.2526], ["La", "3a", 0, 0, 0], ["Nb", "3b", 0, 0, 0.5], ["O", "18f", 0.034, 0.456, 0.2446]], "relaxed_in": "r²SCAN", "starting_structure": "a guess, made by putting other elements into another crystal's structure, and relaxing or resizing it with learned potentials"}, "values": {"r²SCAN_gap_without_the_coupling_eV": 3.69, "r²SCAN_gap_with_the_coupling_eV": 3.69, "valence_top_at": "near k = (0.17, 0.38, 1.1)", "conduction_bottom_at": "zone-boundary point k = (0, 0.5, 1)", "valence_spin_splitting_meV": 0, "valence_spin_splitting_coefficient_α_eV_Å": 0, "conduction_spin_splitting_meV": 0, "conduction_spin_splitting_coefficient_α_eV_Å": 0}, "ground_state": {"method": "r²SCAN", "program": "dft", "energy_above_hull_meV_per_atom": 0, "magnetic_order": "none"}, "notes_on_the_results": {"notes": ["Without the coupling, neither edge is a threefold level that lies clear of the other bands, so no split-off energy is given."]}, "run_times": {"this_property": ["r²SCAN+SOC single point with band energies (10 atoms, 4×4×4 k-mesh, with a search for the band edges over many further k-points): 10 s on 16 vCPUs (AMD EPYC)."]}}